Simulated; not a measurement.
{"reaction": "GaCl2(NHEt) → GaCl2 + NHEt", "what": "Loss of NHEt from dichloro(ethylamido)gallium as a radical, in the gas", "ligands": {"NHEt": "ethylamido"}, "about": "Each species is calculated as one uncharged molecule in vacuum, in its lowest form found, whatever its form in a real solid, liquid or vapour. Molecules are chosen to fill series, and some have never been made.", "series": ["Loss of NHEt from MCl2(NHEt) as a radical, in the gas", "Loss of X from GaCl2X as a radical, in the gas"], "method": {"program": "The DFT code, in Gaussian basis sets, with all electrons and scalar relativity (X2C).", "structures": "Shapes, conformers and spins were searched with the learned potential OrbMol-v2. The lowest few of each spin were then relaxed in PBE0-D3(BJ), which also gave the harmonic vibrations. That used x2c-TZVPPall on C and H, and the energies' basis on other atoms.", "energies": "Single points on those structures, each with a search for lower electronic states, in x2c-TZVPPall (quadruple zeta from K on) with added diffuse functions, and with no counterpoise correction. Open shells are unrestricted, and so is a singlet where that lowers it. Each species has the spin that is lowest in ωB97M-V, which is the main method. ωB97M(2) is a double hybrid.", "CCSD(T)": "On restricted Hartree–Fock orbitals, in x2c-TZVPPall, plus MP2's change on going to x2c-QZVPPall with added diffuse functions. Hf to Hg instead have cc-pwCVTZ-PP and cc-pwCVQZ-PP, with core potentials. The valence is correlated, with any shells just under it, and the rest is frozen. It isn't extrapolated to a complete basis.", "thermal_terms": "An ideal gas at 1 bar, of rigid rotors with PBE0-D3(BJ)'s unscaled harmonic vibrations. The entropy of modes under about 100 cm⁻¹ is damped by Grimme's formula. Only one conformer counts, so entropies and free energies of floppy molecules are rough. All the methods share these terms, and the spin–orbit shift.", "charges_and_bond_orders": "Intrinsic charges and spin populations come from the DFT code's own form of intrinsic atomic orbitals, and bond orders are Wiberg–Mayer indices in similar orbitals.", "spin_orbit_coupling": "Only degenerate radicals' first-order lowering is counted, from their PBE0 orbitals, or for a free atom from the DFT code's built-in PBE atom."}, "check_against_measurements": "This reaction counts as unchecked, as the check had too few cases like it. On 36 measured main-group bond enthalpies (nearly all to H, halogens or alkyls, and none of them to Ga or In), ωB97M-V is off by a mean of 10 kJ/mol (3.1%), and passes the marks that were set beforehand.", "check_of_the_search": "Of 139 random reactions that were searched again, with 2.5 times the effort and other random starts, 0 of 263 species and 2 of 32 saddles came out over 4 kJ/mol lower. The largest fall in a barrier was 41 kJ/mol (13%). The reaction enthalpies moved by a mean of 0.1 kJ/mol (0.04%). That leaves out 1 whose repeat hadn't ended.", "products_less_reactants": {"enthalpy_at_298_K_kJ_per_mol": {"ωB97M-V": 331.6, "PBE0-D3(BJ)": 319.8, "r²SCAN-D4": 309.9, "ωB97M(2)": 344.0, "CCSD(T)": 346.9}, "agreement": "The 5 values agree on its sign. They span 37 kJ/mol, or 11% of ωB97M-V's.", "its_parts_kJ_per_mol": {"ωB97M-V electronic energy": 345.0, "spin–orbit shift": 0.0, "PBE0-D3(BJ) zero-point energy": -14.6, "heating to 298 K": 1.2}, "PBE0-D3(BJ)_entropy_at_298_K_J_per_mol_K": 174, "ωB97M-V_Gibbs_energy_at_1_bar_kJ_per_mol": {"298 K": 280, "500 K": 243, "700 K": 206}, "D3(BJ)_dispersion's_part_of_PBE0's_value_kJ_per_mol": 9.2}, "the_broken_bond_in_PBE0-D3(BJ)": {"ligand": "NHEt", "distances_Å": {"Ga–N": 1.782}, "bond_order": 1.02, "relaxed_force_constant_N_per_m": 403, "ligand's_intrinsic_charge_e": -0.26, "ligand's_Bader_charge_e": -0.47, "electronic_energy_to_part_the_unrelaxed_fragments_kJ_per_mol": 344, "their_relaxation_afterwards_kJ_per_mol": {"the rest": -2, "the ligand": -10}}, "ceilings_on_the_rate": {"method": "A rough ceiling, as no path was searched: the equilibrium constant, times the rate at which the two products would rejoin if every collision of hard spheres 5 Å across did so, and at most kT/h. A barrier to rejoining, a change of spin or the need to line up makes the real rate lower, perhaps by powers of ten. It's the forward rate alone, in the high-pressure limit, so a small molecule at a reactor's pressure can be far slower, and a surface far faster. The rates aren't checked against measurements, and an error of 10 kJ/mol changes one 8-fold at 300 °C. The methods share their entropies, whose error can be tenfold too, and isn't in the spread.", "200 °C": {"log10_of_the_rate_per_s": {"ωB97M-V": -17.5, "PBE0-D3(BJ)": -16.2, "r²SCAN-D4": -15.1, "ωB97M(2)": -18.9, "CCSD(T)": -19.2}, "spread_across_methods_in_powers_of_ten": 4.1, "in_ωB97M-V": {"set_by": "the products' parting", "ΔH_kJ_per_mol": 330, "log10_of_the_prefactor_of_exp(−ΔH/RT)_per_s": 18.9}}, "300 °C": {"log10_of_the_rate_per_s": {"ωB97M-V": -11.1, "PBE0-D3(BJ)": -10.0, "r²SCAN-D4": -9.1, "ωB97M(2)": -12.2, "CCSD(T)": -12.5}, "spread_across_methods_in_powers_of_ten": 3.4, "in_ωB97M-V": {"set_by": "the products' parting", "ΔH_kJ_per_mol": 329, "log10_of_the_prefactor_of_exp(−ΔH/RT)_per_s": 18.9}}, "400 °C": {"log10_of_the_rate_per_s": {"ωB97M-V": -6.6, "PBE0-D3(BJ)": -5.7, "r²SCAN-D4": -4.9, "ωB97M(2)": -7.6, "CCSD(T)": -7.8}, "spread_across_methods_in_powers_of_ten": 2.9, "in_ωB97M-V": {"set_by": "the products' parting", "ΔH_kJ_per_mol": 328, "log10_of_the_prefactor_of_exp(−ΔH/RT)_per_s": 18.9}}}, "species": [{"species": "GaCl2(NHEt)", "name": "dichloro(ethylamido)gallium", "formula": "C2H6Cl2GaN", "spin": "singlet", "starts_relaxed": {"by the learned potential": 32, "by DFT, until clearly higher": 2}, "in_PBE0-D3(BJ)": {"bonds_to_the_centre": [{"ligand": "Cl", "count": 2, "distances_Å": {"Ga–Cl": 2.117}, "bond_order": 0.97, "relaxed_force_constant_N_per_m": 255, "ligand's_intrinsic_charge_e": -0.31}, {"ligand": "NHEt", "count": 1, "distances_Å": {"Ga–N": 1.782}, "bond_order": 1.02, "relaxed_force_constant_N_per_m": 403, "ligand's_intrinsic_charge_e": -0.26}], "angles_degrees": {"Cl–Ga–Cl": [119], "Cl–Ga–N": [120, 121]}, "centre's_charge_e": {"intrinsic": 0.88, "Bader": 1.63}, "dipole_moment_D": 2.86, "highest_filled_level_eV": -7.39, "orbital_gap_eV": 6.2, "zero_point_energy_kJ_per_mol": 224.1, "entropy_at_298_K_J_per_mol_K": 404, "strongest_harmonic_infrared_bands_[cm⁻¹,km/mol]": [[438, 69], [450, 90], [683, 51], [1160, 117], [3124, 59]], "atoms_Å": "Ga 0.000 0.000 0.000; Cl -1.765 0.696 0.938; Cl 0.981 1.261 -1.391; C 2.972 -2.255 0.865; C 1.874 -2.186 -0.181; N 0.632 -1.635 0.323; H 2.662 -2.866 1.717; H 3.213 -1.257 1.237; H 3.880 -2.695 0.448; H 2.205 -1.570 -1.020; H 1.690 -3.186 -0.590; H 0.187 -2.185 1.041"}}, {"species": "GaCl2", "name": "gallium dichloride", "formula": "Cl2Ga", "spin": "doublet", "⟨S²⟩_in_ωB97M-V": 0.754, "starts_relaxed": {"by the learned potential": 8, "by DFT, until clearly higher": 3}, "in_PBE0-D3(BJ)": {"bonds_to_the_centre": [{"ligand": "Cl", "count": 2, "distances_Å": {"Ga–Cl": 2.154}, "bond_order": 1.04, "relaxed_force_constant_N_per_m": 208, "ligand's_intrinsic_charge_e": -0.29}], "angles_degrees": {"Cl–Ga–Cl": [119]}, "centre's_charge_e": {"intrinsic": 0.58, "Bader": 1.1}, "centre's_intrinsic_spin_population": 0.69, "dipole_moment_D": 1.74, "highest_filled_level_eV": -7.15, "orbital_gap_eV": 2.98, "zero_point_energy_kJ_per_mol": 5.3, "entropy_at_298_K_J_per_mol_K": 302, "strongest_harmonic_infrared_bands_[cm⁻¹,km/mol]": [[113, 4], [363, 22], [412, 102]], "atoms_Å": "Ga 0.000 0.000 0.000; Cl -2.016 -0.518 0.554; Cl 1.107 -1.304 -1.309"}}, {"species": "NHEt", "name": "ethylaminyl radical", "formula": "C2H6N", "smiles": "CC[NH]", "spin": "doublet", "⟨S²⟩_in_ωB97M-V": 0.754}], "run_times": ["search over shapes, conformers and spins, with the learned potential OrbMol-v2, 3 runs (3 to 12 atoms): 12 to 57 s each on 4 vCPUs (AMD EPYC, Intel Xeon).", "PBE0-D3(BJ) relaxations and vibrations, in the DFT code, 3 runs (3 to 12 atoms): 27 to 223 s each on 4 vCPUs (AMD EPYC).", "single points in four functionals, with PBE0's charges and bond orders, in the DFT code, 3 runs (3 to 12 atoms): 21 to 125 s each on 4 vCPUs (AMD EPYC).", "CCSD(T) in a triple-zeta basis, and MP2 in a quadruple-zeta one, in the DFT code (12 atoms): 80 s on 16 vCPUs (AMD EPYC).", "CCSD(T) in a triple-zeta basis, and MP2 in a quadruple-zeta one, in the DFT code (3 atoms): 15 s on 4 vCPUs (AMD EPYC).", "CCSD(T) in a triple-zeta basis, and MP2 in a quadruple-zeta one, in the DFT code (9 atoms): 43 s on 8 vCPUs (AMD EPYC).", "PBE0-D3(BJ) single points of the two unrelaxed fragments, in the DFT code (3 atoms): 8 s on 4 vCPUs (AMD EPYC)."]}